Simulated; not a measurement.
{"material": "P-6m2 TaN(10-10) on R32 Ni₃Se₂(10-11)", "family": "joints between two conductors", "design": {"substrate": "Ni3Se2", "film": "TaN P-6m2", "fit": 1}, "method": "One abrupt interface between two stoichiometric slabs in vacuum, at 0 K, with the film strained to the substrate. Indices are on the axes of each space group's standard setting. Each crystal was relaxed beforehand in r²SCAN+rVV10 in VASP. The learned potential PET-MAD ranked its faces and endings, and with D3 chose the arrangement, and but for magnetic metals and some other magnets set the film's thinning and inner displacements and each slab's far face, which DFT holds as they are. r²SCAN+rVV10 in our DFT code (PAW, 480 eV, dipole correction) relaxed up to 6 Å on each side of the interface, and the same atoms of each slab alone, for up to three pairs of endings. The values are those of the pair with the highest work of separation less the cost of its two cuts, which is the potential's less what the bare slabs gain in DFT.", "check_against_measurements": {"summary": "The works were compared with published values for 30 pairs. The 6 pairs of solid elements, whose values rest on estimated surface energies, were 0.27 J/m² off (root mean square), but the 24 of a metal on a carbide, nitride or boride, mostly measured as liquid drops and then raised by 28% (the median by which the solid metals' calculated surface energies exceed their liquids' measured surface tensions), were 1.3 J/m² too high on average, and their differences hardly beat predicting none (1.15 against 1.26 J/m²). The work functions of 41 faces, nearly all of elements, were 0.31 eV off, and 0.11 eV too low on average. Works between other compounds, and the distance, are unchecked. About a fifth of the library was added after this comparison: most of its magnets, ordered alloys and semimetals, every crystal of over 24 atoms, and those with Pr, Nd or a noble gas.", "properties": {"work of separation": {"bar": "missed, with an error in a change of 1.18 J/m², against a bar of 0.45 and 1.44 for predicting no change", "least_change_taken_as_resolved": "1.45 J/m²"}, "contact potential": {"bar": "missed, with an error in a change of 0.41 eV, against a bar of 0.30 and 0.82 for predicting no change", "least_change_taken_as_resolved": "0.45 eV"}}}, "warnings": ["Nothing tests how far the two crystals would react in time, or whether this interface could be grown. Other faces, endings or oxygen contents can give very different values."], "substrate": {"formula": "Ni3Se2", "space_group": "R32", "lattice_lengths_A": [5.96, 5.96, 7.173], "face": "(10-11)", "cells_in_the_ending": 1, "outer_planes_before_relaxing": "NiSe, Ni at 1.1 Å, NiSe at 2.1 Å", "on_the_relaxed_bare_face": "each element's outermost atom lies at a depth of 0.0 Å for Se and 0.3 Å for Ni", "bare_work_function_eV": 4.63}, "film": {"formula": "TaN", "space_group": "P-6m2", "lattice_lengths_A": [2.931, 2.931, 2.881], "face": "(10-10)", "cells_in_the_ending": 1, "outer_planes_before_relaxing": "N, Ta at 0.8 Å, N at 2.5 Å", "on_the_relaxed_bare_face": "each element's outermost atom lies at a depth of 0.0 Å for N and 0.6 Å for Ta", "note": "The lattice lengths are the unstrained crystal's, and the bare levels the strained film's.", "bare_work_function_eV": 5.36}, "fit": "2 cells of TaN(10-10) on 1 of Ni₃Se₂(10-11), with [1-21-3] along [1-10-1], in 17.6 Å² and 35 atoms; the film is strained by +2.2% and +1.7% in the plane and −0.6% along its normal", "values": {"work_of_separation_J_per_m2": 1.18, "shortest_distance_across_A": 2.01, "contact_potential_eV": 0.73}, "standard_errors": {}, "definitions": {"work_of_separation_J_per_m2": "The energy to part the interface into two relaxed slabs, with the film still strained.", "shortest_distance_across_A": "The shortest distance between an atom of the substrate and one of the film.", "contact_potential_eV": "The film's work function less the substrate's, on the bare faces that join."}, "search": ["the learned potential PET-MAD, with D3's dispersion, relaxed 32 placings, and has a work of separation of 1.27 J/m² for this one", "Ni₃Se₂ ends, before relaxing and in one cell of its face, in NiSe, Ni at 1.1 Å, NiSe at 2.1 Å", "TaN ends, before relaxing and in one cell of its face, in N, Ta at 0.8 Å, N at 2.5 Å"], "other_endings": [], "bonding": "shortest distance across 2.01 Å (N–Ni, the film's atom first); contacts within 1.17 times their covalent radii and 0.7 Å of both atoms' shortest: N–Ni 5.7 per nm² at 2.01 Å, Ta–Se 5.7 per nm² at 2.92 Å", "structure": {"cell_A": [[4.19, 0.0, 0.0], [-0.048, 4.19, 0.0], [0.0, 0.0, 38.4]], "symbols": "Se Ni Ni Ni Se Se Ni Ni Ni Se Se Ni Ni Ni Se Ta N Ta N Ta N Ta N Ta N Ta N Ta N Ta N Ta N Ta N", "substrate_atoms": 15, "positions_from_the_learned_potential_A": [[0.95, 0.86, 7.5], [0.01, 2.94, 7.81], [3.05, 0.89, 8.65], [0.93, 4.16, 9.74], [2.98, 3.0, 9.77], [1.02, 1.04, 11.79], [4.1, 3.1, 11.82], [3.09, 0.99, 12.86], [0.95, 4.15, 13.9], [3.03, 3.06, 13.94], [1.03, 1.03, 16.0], [4.14, 3.12, 15.98], [3.1, 1.04, 17.04], [0.95, 4.08, 18.24], [3.03, 3.14, 18.0], [3.18, 3.53, 30.9], [1.08, 3.53, 30.12], [2.17, 0.38, 28.44], [0.07, 0.38, 27.59], [3.18, 3.52, 25.92], [1.09, 3.52, 25.08], [2.18, 0.38, 23.39], [0.09, 0.37, 22.58], [1.11, 1.41, 20.83], [1.08, 3.54, 20.16], [1.11, 1.44, 30.9], [3.2, 1.43, 30.12], [0.05, 2.48, 28.44], [2.14, 2.48, 27.59], [1.11, 1.43, 25.92], [3.21, 1.43, 25.08], [0.05, 2.47, 23.39], [2.15, 2.48, 22.57], [3.19, 3.51, 20.82], [3.21, 1.4, 20.26]], "relaxed_positions_A": [[0.95, 0.86, 7.5], [0.01, 2.94, 7.81], [3.05, 0.89, 8.65], [0.93, 4.16, 9.74], [2.98, 3.0, 9.77], [1.02, 1.04, 11.79], [4.1, 3.1, 11.82], [3.09, 0.99, 12.86], [0.95, 4.14, 13.89], [3.03, 3.07, 13.93], [1.04, 1.01, 16.01], [4.14, 3.11, 15.98], [3.11, 1.02, 17.03], [0.95, 4.08, 18.26], [3.03, 3.11, 17.99], [3.2, 3.6, 30.93], [1.1, 3.6, 30.15], [2.18, 0.45, 28.46], [0.09, 0.45, 27.61], [3.2, 3.59, 25.94], [1.1, 3.59, 25.11], [2.18, 0.45, 23.42], [0.1, 0.44, 22.6], [1.13, 1.48, 20.87], [1.09, 3.62, 20.2], [1.12, 1.5, 30.93], [3.22, 1.5, 30.15], [0.06, 2.55, 28.46], [2.16, 2.55, 27.61], [1.12, 1.5, 25.94], [3.22, 1.5, 25.11], [0.06, 2.55, 23.42], [2.16, 2.55, 22.59], [3.2, 3.58, 20.86], [3.23, 1.48, 20.32]], "largest_force_eV_per_A": 0.026}, "run_times": ["structure search with the learned potential PET-MAD and D3 (35 atoms): 80 s on 16 vCPUs (AMD EPYC).", "r²SCAN+rVV10 relaxation of a slab in our DFT code, 3 runs (15 to 35 atoms): 15 to 40 s each on 16 vCPUs (AMD EPYC).", "r²SCAN+rVV10 single point of a slab in our DFT code, 3 runs (15 to 35 atoms): 14 to 51 s each on 16 vCPUs (AMD EPYC)."]}